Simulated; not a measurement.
{"formula": "SrCu4Al8", "space_group": "I4/mmm", "property": "electric field gradients and quadrupole couplings", "method": {"name": "r²SCAN", "program": "dft", "known_error": "In our tests on 74 crystals, 83 quadrupole couplings of various elements lay typically 10% from the measured ones, and within 25% four times in five, though small ones can be far off."}, "notes": ["The gradients are for atoms at rest. Vzz is the tensor's principal value of largest size. A coupling is the size of eQVzz/h, for the isotope's tabulated quadrupole moment Q (Stone, IAEA, INDC(NDS)-0833, 2021). A site's number counts its element's sites in the structure's order."], "caution": "Some of these results are doubtful; see the notes after them.", "structure": {"cell": {"a": 8.864, "c": 5.132}, "sites": [["Sr", "2a", 0, 0, 0], ["Cu", "8f", 0.25, 0.25, 0.25], ["Al", "8i", 0.35, 0, 0], ["Al", "8j", 0.2764, 0.5, 0]], "relaxed_in": "r²SCAN", "starting_structure": "a calculated one, made by putting other elements into a structure from the Materials Project or the Crystallography Open Database and relaxing it with the learned potential PET-OMat"}, "values": {"sites": {"Sr": {"Vzz_1e21_V_per_m2": 0.76, "asymmetry": 0.0, "isotope": "87Sr", "quadrupole_coupling_size_MHz": 5.6, "highest_NQR_line_MHz": 0.933}, "Cu": {"Vzz_1e21_V_per_m2": -2.08, "asymmetry": 0.7, "Vzz_axis": "at 25° to its shortest bond (to Cu)", "isotope": "63Cu", "quadrupole_coupling_size_MHz": 11.1, "highest_NQR_line_MHz": 5.96}, "Al1": {"Vzz_1e21_V_per_m2": 1.32, "asymmetry": 0.59, "isotope": "27Al", "quadrupole_coupling_size_MHz": 4.69, "highest_NQR_line_MHz": 1.33}, "Al2": {"Vzz_1e21_V_per_m2": 1.51, "asymmetry": 0.07, "isotope": "27Al", "quadrupole_coupling_size_MHz": 5.34, "highest_NQR_line_MHz": 1.6}}}, "ground_state": {"method": "r²SCAN", "program": "dft", "energy_above_hull_meV_per_atom": 31, "magnetic_order": "none"}, "notes_on_the_results": {"notes": ["By Löwdin's projections, Cu's d orbitals hold 9.70 electrons, and dxy + dx²−y² − (dxz + dyz)/2 − dz² is −0.04, with z along the axis of Vzz. These counts move charge from anions to cations, so they compare only between sites with like neighbours, and to about 0.03 electron. A positive imbalance makes Vzz more positive, but uneven p orbitals, which aren't counted, often outweigh it.", "At Sr, Al1 and Al2, a coarser mesh of k-points may change the gradient by up to a quarter, or by 0.04 × 10²¹ V/m² where it is small."]}, "run_times": {"this_property": ["r²SCAN single point with electric field gradients (13 atoms, 1,029 k-points): 9 s on 16 vCPUs (AMD EPYC).", "r²SCAN single point with electric field gradients (13 atoms, 500 k-points): 17 s on 4 vCPUs (AMD EPYC).", "r²SCAN single point (13 atoms, 500 k-points): 23 s on 4 vCPUs (AMD EPYC).", "Together these used 5.1 vCPU-minutes."]}}